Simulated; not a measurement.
{"material": "amorphous C₅₁H₃₅Si₁₄ at 2.189 g/cm³", "family": "covalent amorphous films", "design": {"base": "C", "second": "Si", "second_percent": 14, "third": "H", "third_percent": 35, "fourth": null, "fourth_percent": 0, "packing": 90}, "nominal_atomic_percent": {"C": 51.0, "H": 35.0, "Si": 14.0}, "method": "One cell of this glass, which learned potentials quenched from the melt and DFT then relaxed. One cell's values scatter about the glass's. Springs hindered gas molecules from forming while it was hot, and where there is Si they also hinder any O from bonding to C or H. The density is an input. So fast a quench leaves far more dangling bonds than a real film has, and the composition may really crystallise or unmix. VASP then calculated the cells in r²SCAN+rVV10 at one k-point, without spin. A cell counts as relaxed if no force is over 0.15 eV/Å. A learned potential proposes how the ions follow a strain or a field, and directions in which it slides are pinned. That can leave one cell's modulus a fifth too high. The moduli are Voigt's averages, an upper bound. Neighbours are counted within 0.4 Å of the sum of their covalent radii but not across four-membered rings, and their means are over the atoms other than hydrogen. The mean bond length averages each kind of bond's median, and leaves out bonds to hydrogen. The formation energy is from the elements' crystals and molecules, whose runs had their own cutoff and k-meshes, with no correction. The electrons' responses are plain r²SCAN's. The spectrum is of independent electrons on a finer mesh, with the empty bands raised by HSE06's shift. The index is at 633 nm, from ε∞ in a finite field, with that spectrum's dispersion. A defect's absorption can pull a cell's index below √ε∞.", "check_against_measurements": {"summary": "Against measurements on deposited films, at their measured densities, this method's mean error, and its root-mean-square error in a change, were: Young's modulus 15% high and 31% (9 cases, and 4 with no value); index 31% high and 76% (10 cases, and 7 with no value); dielectric constant κ 4% low and 23% (13 cases, and 1 with no value). Over amorphous materials of all sorts, they were 1% high and 2% for 50 bond lengths, and 1% high and 13% for 53 coordination numbers. The index did no better than predicting no change. No formation energy or thermal conductivity was compared.", "properties": {"Young's modulus": {"bar": "missed, with an error in a change of 31%, against a bar of 22% and 143% for predicting no change", "least_change_taken_as_resolved": "37%"}, "dielectric constant κ": {"bar": "missed, with an error in a change of 23%, against a bar of 15% and 40% for predicting no change", "least_change_taken_as_resolved": "27%"}, "mean bond length": {"bar": "missed, with an error in a change of 2.7% among films, against a bar of 2% and 22% for predicting no change", "least_change_taken_as_resolved": "4%"}, "mean coordination number": {"bar": "missed, with an error in a change of 13% (15% among films), against a bar of 10% and 69% for predicting no change", "least_change_taken_as_resolved": "17%"}}, "failed": {"refractive index": "an error in a change of 76%, against a bar of 3.5% and 18% for predicting no change"}}, "atoms_in_the_cell": {"C": 67, "H": 46, "Si": 19}, "density_g_per_cm3": 2.189, "youngs_modulus_gpa": 172.303, "mean_coordination": 3.64, "mean_bond_length_angstrom": 1.686, "formation_energy_ev_per_atom": 0.215, "pressure_gpa": 8.071, "bulk_modulus_gpa": 123.792, "shear_modulus_gpa": 67.942, "hse06_gap_between_levels_at_gamma_ev": 0.997, "failures": ["It gave no response to a field. The electrons didn't reach self-consistency."], "structure_from_the_learned_potential": {"cubic_cell_side_angstrom": 10.165, "positions_angstrom": {"C": [[5.897, 0.115, 8.231], [5.002, 3.726, 3.878], [8.444, 4.125, 8.603], [4.06, 7.087, 8.147], [5.904, 9.141, 0.673], [5.02, 0.482, 6.054], [4.619, 7.377, 4.51], [8.098, 2.159, 2.27], [6.396, 3.295, 3.584], [0.667, 5.554, 7.574], [2.622, 3.016, 9.547], [5.025, 4.752, 6.219], [4.628, 7.034, 1.458], [5.621, 8.202, 1.824], [1.081, 5.562, 10.059], [8.918, 3.41, 2.202], [2.5, 3.587, 7.082], [9.619, 7.299, 6.511], [4.927, 3.394, 6.647], [5.759, 0.995, 2.886], [6.862, 9.263, 4.797], [0.313, 5.127, 6.222], [8.232, 3.992, 10.065], [10.102, 6.805, 7.845], [3.546, 8.283, 8.924], [1.372, 7.041, 0.175], [2.238, 9.136, 6.741], [3.95, 0.879, 0.068], [6.159, 9.71, 6.008], [5.769, 4.018, 9.47], [6.114, 6.781, 1.474], [3.482, 1.906, 9.278], [4.258, 3.783, 2.523], [1.005, 10.046, 6.49], [3.773, 2.859, 7.061], [4.129, 6.136, 4.414], [0.443, 3.853, 5.648], [9.861, 1.83, 4.514], [1.293, 4.963, 8.682], [6.866, 3.718, 0.279], [9.945, 3.339, 4.497], [0.103, 5.032, 0.968], [9.575, 5.472, 3.221], [1.946, 3.267, 0.713], [9.173, 4.042, 0.934], [1.567, 4.681, 0.992], [8.404, 8.113, 6.383], [9.496, 4.033, 3.358], [9.198, 6.292, 4.344], [2.327, 8.936, 8.265], [4.041, 8.687, 4.09], [4.876, 0.829, 7.477], [9.706, 6.145, 5.619], [3.958, 1.738, 7.941], [6.251, 5.26, 5.579], [7.917, 8.854, 7.443], [8.309, 7.351, 4.101], [2.686, 5.84, 4.227], [7.072, 6.758, 0.309], [6.68, 9.519, 7.251], [1.284, 2.891, 6.422], [6.794, 2.123, 3.069], [2.171, 3.868, 8.52], [8.781, 1.512, 5.607], [7.835, 8.18, 5.091], [9.881, 6.025, 2.007], [5.031, 5.014, 4.714]], "H": [[5.487, 3.16, 8.875], [4.241, 6.587, 2.366], [7.109, 4.105, 3.535], [4.518, 7.401, 7.203], [2.134, 6.225, 5.09], [8.527, 9.952, 3.231], [9.472, 4.013, 8.312], [6.554, 6.264, 5.817], [3.994, 4.801, 2.255], [7.909, 7.45, 3.106], [5.112, 1.326, 5.363], [1.802, 2.953, 3.428], [8.991, 2.059, 6.527], [2.638, 0.833, 4.889], [7.848, 6.023, 0.451], [4.424, 5.456, 6.761], [8.29, 8.674, 1.747], [0.688, 2.526, 7.276], [0.461, 0.13, 7.396], [5.651, 7.421, 4.823], [6.042, 4.8, 8.766], [8.73, 0.459, 5.86], [2.128, 5.204, 1.755], [7.804, 1.856, 5.265], [8.077, 5.079, 8.216], [6.678, 4.054, 1.294], [4.486, 2.981, 4.493], [2.639, 4.527, 6.553], [6.396, 6.165, 2.324], [10.073, 2.051, 8.668], [6.53, 0.812, 8.805], [2.241, 9.955, 8.663], [6.59, 6.599, 9.512], [5.845, 2.825, 6.745], [4.923, 3.469, 1.723], [7.072, 4.562, 5.501], [3.23, 6.419, 7.904], [2.226, 6.326, 3.365], [4.826, 1.384, 3.305], [9.223, 6.571, 8.474], [7.842, 3.368, 8.088], [1.007, 2.692, 0.682], [4.87, 4.341, 9.988], [2.468, 4.779, 4.169], [4.796, 6.505, 8.694], [7.47, 10.12, 4.487]], "Si": [[5.609, 0.782, 1.045], [0.493, 0.147, 1.115], [1.217, 1.321, 5.439], [2.74, 2.724, 2.313], [9.413, 0.916, 2.912], [8.961, 9.24, 8.916], [7.635, 8.512, 0.412], [2.82, 8.833, 2.651], [0.336, 7.69, 1.627], [0.711, 8.942, 3.478], [3.514, 9.681, 5.521], [0.758, 8.075, 8.93], [4.763, 9.498, 9.463], [2.767, 0.606, 1.523], [7.487, 1.927, 0.523], [5.664, 9.295, 3.363], [3.103, 7.663, 0.538], [0.822, 8.394, 5.686], [9.376, 1.157, 9.609]]}}, "structure_relaxed_by_dft": {"cubic_cell_side_angstrom": 10.165, "positions_angstrom": {"C": [[5.908, 0.102, 8.232], [4.986, 3.72, 3.899], [8.397, 4.225, 8.602], [4.012, 7.069, 8.196], [5.916, 9.134, 0.693], [5.092, 0.544, 6.025], [4.601, 7.401, 4.533], [8.113, 2.147, 2.287], [6.386, 3.286, 3.601], [0.668, 5.543, 7.544], [2.626, 3.0, 9.547], [5.021, 4.811, 6.24], [4.62, 7.016, 1.475], [5.613, 8.172, 1.836], [1.083, 5.547, 10.045], [8.902, 3.429, 2.207], [2.494, 3.58, 7.072], [9.65, 7.292, 6.482], [4.929, 3.463, 6.704], [5.762, 0.992, 2.881], [6.896, 9.259, 4.792], [0.324, 5.112, 6.212], [8.198, 4.062, 10.066], [10.12, 6.803, 7.819], [3.543, 8.284, 8.975], [1.365, 7.024, 0.17], [2.292, 9.163, 6.786], [3.981, 0.88, 0.084], [6.215, 9.743, 5.995], [5.72, 4.02, 9.497], [6.096, 6.747, 1.453], [3.502, 1.92, 9.281], [4.24, 3.786, 2.539], [1.016, 10.028, 6.522], [3.779, 2.88, 7.059], [4.128, 6.151, 4.411], [0.46, 3.824, 5.625], [9.859, 1.822, 4.508], [1.302, 4.95, 8.674], [6.847, 3.709, 0.276], [9.951, 3.324, 4.492], [0.094, 5.034, 0.942], [9.582, 5.473, 3.191], [1.939, 3.257, 0.71], [9.155, 4.058, 0.915], [1.56, 4.67, 0.984], [8.425, 8.091, 6.382], [9.506, 4.024, 3.332], [9.194, 6.266, 4.324], [2.341, 8.963, 8.311], [4.041, 8.723, 4.099], [4.922, 0.876, 7.466], [9.706, 6.117, 5.597], [3.979, 1.745, 7.936], [6.257, 5.286, 5.58], [7.919, 8.797, 7.449], [8.301, 7.338, 4.09], [2.688, 5.839, 4.196], [7.037, 6.735, 0.269], [6.692, 9.502, 7.239], [1.307, 2.861, 6.4], [6.797, 2.116, 3.081], [2.166, 3.868, 8.513], [8.814, 1.471, 5.626], [7.852, 8.166, 5.078], [9.855, 6.035, 1.974], [5.032, 5.024, 4.726]], "H": [[5.353, 3.142, 8.983], [4.239, 6.573, 2.39], [7.098, 4.102, 3.568], [4.434, 7.381, 7.233], [2.128, 6.198, 5.063], [8.475, 9.934, 3.156], [9.43, 4.129, 8.309], [6.595, 6.29, 5.781], [3.952, 4.805, 2.282], [7.887, 7.428, 3.098], [5.21, 1.37, 5.322], [1.807, 2.93, 3.45], [9.023, 2.014, 6.554], [2.689, 0.832, 4.833], [7.831, 6.014, 0.42], [4.419, 5.533, 6.76], [8.291, 8.597, 1.737], [0.714, 2.445, 7.24], [0.47, 0.11, 7.431], [5.635, 7.439, 4.852], [6.012, 4.741, 8.736], [8.793, 0.409, 5.86], [2.127, 5.194, 1.745], [7.822, 1.79, 5.296], [7.996, 5.174, 8.229], [6.642, 4.023, 1.298], [4.459, 2.983, 4.522], [2.611, 4.532, 6.552], [6.408, 6.12, 2.291], [10.027, 2.125, 8.612], [6.559, 0.775, 8.82], [2.242, 9.973, 8.737], [6.564, 6.561, 9.468], [5.86, 2.911, 6.817], [4.917, 3.491, 1.738], [7.063, 4.563, 5.509], [3.171, 6.393, 7.993], [2.246, 6.362, 3.341], [4.809, 1.357, 3.279], [9.22, 6.591, 8.434], [7.819, 3.449, 8.084], [0.993, 2.686, 0.667], [4.87, 4.442, 10.038], [2.484, 4.774, 4.102], [4.776, 6.494, 8.721], [7.507, 10.105, 4.433]], "Si": [[5.636, 0.791, 1.038], [0.49, 0.162, 1.074], [1.228, 1.278, 5.417], [2.733, 2.709, 2.311], [9.422, 0.879, 2.914], [8.957, 9.226, 8.917], [7.621, 8.484, 0.411], [2.825, 8.851, 2.659], [0.335, 7.726, 1.638], [0.704, 8.948, 3.522], [3.567, 9.731, 5.557], [0.774, 8.063, 8.92], [4.783, 9.49, 9.469], [2.77, 0.601, 1.504], [7.51, 1.931, 0.528], [5.681, 9.283, 3.37], [3.091, 7.652, 0.581], [0.894, 8.381, 5.708], [9.388, 1.18, 9.559]]}}, "run_times": ["melt and quenches on learned NEPs in LAMMPS, and an anneal on PET-MAD-S 1.6, 6 runs (131 to 132 atoms): 6,680 to 7,736 s each on 4 vCPUs (AMD EPYC).", "r²SCAN+rVV10 relaxation in VASP, 5 runs (131 to 132 atoms): 404 to 1,200 s each on 16 vCPUs (AMD EPYC, Intel Xeon).", "r²SCAN response to a field in VASP, with no result, 2 runs: 46 to 5,600 s each on 16 vCPUs (AMD EPYC, Intel Xeon).", "r²SCAN+rVV10 elastic constants in VASP, 5 runs (131 to 132 atoms): 619 to 1,639 s each on 16 vCPUs (AMD EPYC, Intel Xeon).", "HSE06 levels in VASP, 4 runs (131 to 132 atoms): 73 to 608 s each on 16 vCPUs (AMD EPYC, Intel Xeon).", "r²SCAN optical spectrum in VASP, 4 runs (131 to 132 atoms): 250 to 465 s each on 16 vCPUs (AMD EPYC, Intel Xeon).", "r²SCAN response to a field in VASP, 2 runs (131 to 132 atoms): 1,689 to 1,692 s each on 16 vCPUs (AMD EPYC).", "r²SCAN+rVV10 force constants in VASP, 2 runs (131 to 132 atoms): 493 to 713 s each on 16 vCPUs (AMD EPYC, Intel Xeon)."]}